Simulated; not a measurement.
{"reaction": "La(nPr)3 → La(nPr)2 + nPr", "what": "Loss of nPr from tripropyllanthanum as a radical, in the gas", "ligands": {"nPr": "propyl"}, "about": "Each species is calculated as one uncharged molecule in vacuum, in its lowest form found, whatever its form in a real solid, liquid or vapour. Molecules are chosen to fill series, and some have never been made.", "series": ["Loss of nPr from M(nPr)3 as a radical, in the gas", "Loss of X from LaX3 as a radical, in the gas", "Loss of nPr from La(nPr)Z2 as a radical, in the gas"], "method": {"program": "The DFT code, in Gaussian basis sets, with all electrons and scalar relativity (X2C).", "structures": "Shapes, conformers and spins were searched with the learned potential OrbMol-v2. The lowest few of each spin were then relaxed in PBE0-D3(BJ), which also gave the harmonic vibrations. That used x2c-TZVPPall on C and H, and the energies' basis on other atoms.", "energies": "Single points on those structures, each with a search for lower electronic states, in x2c-TZVPPall (quadruple zeta from K on) with added diffuse functions, and with no counterpoise correction. Open shells are unrestricted, and so is a singlet where that lowers it. Each species has the spin that is lowest in ωB97M-V, which is the main method. ωB97M(2) is a double hybrid. Its second-order term can fail badly for a partly filled d shell, above all in the first row.", "CCSD(T)": "On restricted Hartree–Fock orbitals, in x2c-TZVPPall, plus MP2's change on going to x2c-QZVPPall with added diffuse functions. Hf to Hg instead have cc-pwCVTZ-PP and cc-pwCVQZ-PP, with core potentials. The valence is correlated, with any shells just under it, and the rest is frozen. It isn't extrapolated to a complete basis.", "thermal_terms": "An ideal gas at 1 bar, of rigid rotors with PBE0-D3(BJ)'s unscaled harmonic vibrations. The entropy of modes under about 100 cm⁻¹ is damped by Grimme's formula. Only one conformer counts, so entropies and free energies of floppy molecules are rough. All the methods share these terms, and the spin–orbit shift.", "charges_and_bond_orders": "Intrinsic charges and spin populations come from the DFT code's own form of intrinsic atomic orbitals, and bond orders are Wiberg–Mayer indices in similar orbitals.", "spin_orbit_coupling": "Its shift is that of self-consistent two-component PBE0, in a triple-zeta basis with spin–orbit core potentials on heavy atoms. A light degenerate radical has its first-order lowering instead, and a free F, Cl or Br atom has its hydride's shift plus that lowering (an atom's from the DFT code's built-in PBE atom)."}, "check_against_measurements": "This reaction counts as unchecked, as the check had too few cases like it. On 30 measured transition metals' bond enthalpies (nearly all to F, Cl or methyl, and none of them to Zr or Hf), ωB97M-V is off by a mean of 18 kJ/mol (4.8%), and passes the marks that were set beforehand.", "check_of_the_search": "Of 139 random reactions that were searched again, with 2.5 times the effort and other random starts, 0 of 263 species and 2 of 32 saddles came out over 4 kJ/mol lower. The largest fall in a barrier was 41 kJ/mol (13%). The reaction enthalpies moved by a mean of 0.1 kJ/mol (0.04%). That leaves out 1 whose repeat hadn't ended.", "products_less_reactants": {"enthalpy_at_298_K_kJ_per_mol": {"ωB97M-V": 283.7, "PBE0-D3(BJ)": 263.9, "r²SCAN-D4": 251.8, "ωB97M(2)": 273.2, "CCSD(T)": 273.1}, "agreement": "The 5 values agree on its sign. They span 32 kJ/mol, or 11% of ωB97M-V's.", "its_parts_kJ_per_mol": {"ωB97M-V electronic energy": 289.4, "spin–orbit shift": 0.1, "PBE0-D3(BJ) zero-point energy": -7.7, "heating to 298 K": 1.9}, "PBE0-D3(BJ)_entropy_at_298_K_J_per_mol_K": 212, "ωB97M-V_Gibbs_energy_at_1_bar_kJ_per_mol": {"298 K": 221, "500 K": 176, "700 K": 131}, "D3(BJ)_dispersion's_part_of_PBE0's_value_kJ_per_mol": 17.0}, "the_broken_bond_in_PBE0-D3(BJ)": {"ligand": "nPr", "distances_Å": {"La–C": 2.472}, "bond_order": 0.8, "relaxed_force_constant_N_per_m": 121, "ligand's_intrinsic_charge_e": -0.34, "ligand's_Bader_charge_e": -0.61, "electronic_energy_to_part_the_unrelaxed_fragments_kJ_per_mol": 307, "their_relaxation_afterwards_kJ_per_mol": {"the rest": -4, "the ligand": -34}}, "ceilings_on_the_rate": {"method": "A rough ceiling, as no path was searched: the equilibrium constant, times the rate at which the two products would rejoin if every collision of hard spheres 5 Å across did so, and at most kT/h. A barrier to rejoining, a change of spin or the need to line up makes the real rate lower, perhaps by powers of ten. It's the forward rate alone, in the high-pressure limit, so a small molecule at a reactor's pressure can be far slower, and a surface far faster. The rates aren't checked against measurements, and an error of 10 kJ/mol changes one 8-fold at 300 °C. The methods share their entropies, whose error can be tenfold too, and isn't in the spread.", "200 °C": {"log10_of_the_rate_per_s": {"ωB97M-V": -10.3, "PBE0-D3(BJ)": -8.1, "r²SCAN-D4": -6.7, "ωB97M(2)": -9.1, "CCSD(T)": -9.1}, "spread_across_methods_in_powers_of_ten": 3.5, "in_ωB97M-V": {"set_by": "the products' parting", "ΔH_kJ_per_mol": 282, "log10_of_the_prefactor_of_exp(−ΔH/RT)_per_s": 20.9}}, "300 °C": {"log10_of_the_rate_per_s": {"ωB97M-V": -4.8, "PBE0-D3(BJ)": -3.0, "r²SCAN-D4": -1.9, "ωB97M(2)": -3.8, "CCSD(T)": -3.8}, "spread_across_methods_in_powers_of_ten": 2.9, "in_ωB97M-V": {"set_by": "the products' parting", "ΔH_kJ_per_mol": 281, "log10_of_the_prefactor_of_exp(−ΔH/RT)_per_s": 20.9}}, "400 °C": {"log10_of_the_rate_per_s": {"ωB97M-V": -0.9, "PBE0-D3(BJ)": 0.6, "r²SCAN-D4": 1.6, "ωB97M(2)": -0.1, "CCSD(T)": -0.1}, "spread_across_methods_in_powers_of_ten": 2.5, "in_ωB97M-V": {"set_by": "the products' parting", "ΔH_kJ_per_mol": 280, "log10_of_the_prefactor_of_exp(−ΔH/RT)_per_s": 20.8}}}, "species": [{"species": "La(nPr)3", "name": "tripropyllanthanum", "formula": "C9H21La", "spin": "singlet", "starts_relaxed": {"by the learned potential": 72, "by DFT, until clearly higher": 3}, "in_PBE0-D3(BJ)": {"bonds_to_the_centre": [{"ligand": "nPr", "count": 3, "distances_Å": {"La–C": 2.472}, "bond_order": 0.8, "relaxed_force_constant_N_per_m": 121, "ligand's_intrinsic_charge_e": -0.34}], "angles_degrees": {"C–La–C": [119]}, "centre's_charge_e": {"intrinsic": 1.01, "Bader": 1.82}, "dipole_moment_D": 1.51, "highest_filled_level_eV": -5.48, "orbital_gap_eV": 4.7, "zero_point_energy_kJ_per_mol": 714.2, "entropy_at_298_K_J_per_mol_K": 530, "strongest_harmonic_infrared_bands_[cm⁻¹,km/mol]": [[466, 122], [2620, 546], [3031, 97], [3047, 94], [3100, 217]], "atoms_Å": "La 0.000 0.000 0.000; C 2.251 2.571 1.104; C 2.516 1.099 0.823; C 1.749 0.172 1.738; H 1.177 2.788 1.116; H 2.636 2.837 2.090; H 2.714 3.226 0.364; H 2.251 0.927 -0.266; H 3.595 0.912 0.799; H 1.547 0.644 2.702; H 2.275 -0.773 1.911; C 2.117 -2.243 -1.836; C 0.727 -1.721 -2.170; C -0.325 -2.150 -1.174; H 2.886 -1.830 -2.491; H 2.136 -3.331 -1.924; H 2.395 -2.006 -0.804; H 0.815 -0.591 -2.228; H 0.479 -1.956 -3.211; H -0.059 -3.098 -0.700; H -1.316 -2.249 -1.630; C -1.920 1.630 -2.566; C -1.252 2.210 -1.328; C -1.820 1.669 -0.036; H -2.962 1.954 -2.612; H -1.932 0.535 -2.537; H -1.423 1.934 -3.489; H -1.239 3.303 -1.387; H -0.145 1.984 -1.427; H -1.754 2.390 0.784; H -2.864 1.368 -0.158"}}, {"species": "La(nPr)2", "name": "dipropyllanthanum", "formula": "C6H14La", "spin": "doublet", "⟨S²⟩_in_ωB97M-V": 0.751, "starts_relaxed": {"by the learned potential": 48, "by DFT, until clearly higher": 3}, "in_PBE0-D3(BJ)": {"bonds_to_the_centre": [{"ligand": "nPr", "count": 1, "distances_Å": {"La–C": 2.416}, "bond_order": 0.88, "relaxed_force_constant_N_per_m": 122, "ligand's_intrinsic_charge_e": -0.29}, {"ligand": "nPr", "count": 1, "distances_Å": {"La–C": 2.428}, "bond_order": 0.86, "relaxed_force_constant_N_per_m": 130, "ligand's_intrinsic_charge_e": -0.3}], "angles_degrees": {"C–La–C": [113]}, "centre's_charge_e": {"intrinsic": 0.59, "Bader": 1.21}, "centre's_intrinsic_spin_population": 0.99, "dipole_moment_D": 1.33, "highest_filled_level_eV": -3.34, "orbital_gap_eV": 2.05, "zero_point_energy_kJ_per_mol": 474.9, "entropy_at_298_K_J_per_mol_K": 455, "strongest_harmonic_infrared_bands_[cm⁻¹,km/mol]": [[462, 57], [2636, 125], [2688, 102], [3043, 60], [3090, 50]], "atoms_Å": "La 0.000 0.000 0.000; C 2.442 -0.412 -2.900; C 1.513 -1.311 -2.102; C 1.871 -1.393 -0.630; H 2.100 -0.278 -3.927; H 2.521 0.577 -2.441; H 3.446 -0.841 -2.924; H 0.471 -0.908 -2.257; H 1.441 -2.293 -2.582; H 1.628 -2.378 -0.206; H 2.928 -1.195 -0.449; C -2.094 2.837 0.025; C -0.612 2.776 -0.304; C -0.304 1.892 -1.490; H -2.528 1.835 0.143; H -2.640 3.310 -0.793; H -2.294 3.394 0.942; H -0.200 3.787 -0.382; H -0.074 2.404 0.621; H -1.125 1.873 -2.211; H 0.615 2.180 -2.008"}}, {"species": "nPr", "name": "propyl radical", "formula": "C3H7", "smiles": "[CH2]CC", "spin": "doublet", "⟨S²⟩_in_ωB97M-V": 0.753}], "run_times": ["search over shapes, conformers and spins, with the learned potential OrbMol-v2, 3 runs (10 to 31 atoms): 22 to 492 s each on 4 vCPUs (AMD EPYC).", "PBE0-D3(BJ) relaxations and vibrations, in the DFT code (31 atoms): 592 s on 16 vCPUs (AMD EPYC).", "single points in four functionals, with PBE0's charges and bond orders, in the DFT code (31 atoms): 170 s on 16 vCPUs (AMD EPYC).", "PBE0-D3(BJ) relaxations and vibrations, in the DFT code (21 atoms): 1,054 s on 8 vCPUs (AMD EPYC).", "single points in four functionals, with PBE0's charges and bond orders, in the DFT code (21 atoms): 985 s on 8 vCPUs (AMD EPYC).", "PBE0-D3(BJ) relaxations and vibrations, in the DFT code (10 atoms): 15 s on 4 vCPUs (AMD EPYC).", "single points in four functionals, with PBE0's charges and bond orders, in the DFT code (10 atoms): 35 s on 4 vCPUs (AMD EPYC).", "PBE0 single points without and with spin–orbit coupling, in the DFT code, 2 runs (21 to 31 atoms): 41 to 186 s each on 8 vCPUs (AMD EPYC).", "CCSD(T) in a triple-zeta basis, and MP2 in a quadruple-zeta one, in the DFT code, 2 runs (21 to 31 atoms): 68 to 88 s each on one H200.", "PBE0 single points without and with spin–orbit coupling, in the DFT code (10 atoms): 13 s on 4 vCPUs (AMD EPYC).", "CCSD(T) in a triple-zeta basis, and MP2 in a quadruple-zeta one, in the DFT code (10 atoms): 22 s on 8 vCPUs (AMD EPYC).", "PBE0-D3(BJ) single points of the two unrelaxed fragments, in the DFT code (21 atoms): 46 s on 8 vCPUs (AMD EPYC)."]}